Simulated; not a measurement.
{"series": "Zn(C2H5)2Cl*, on the clean faces of conductors", "what_changes": "the face", "about": "These values are gathered from the members' own records, and the series may have further members that aren't given here. A pair of members is compared in the methods that have both. The methods disagree on it if two put it in opposite orders, each by more than any stated margin, and it's otherwise too close to tell if one is within that margin. Signs are counted likewise. A percentage is null where the mean size is within the margin. Agreement between methods doesn't show that they're right.", "quantities": [{"quantity": "the energy of Zn(solid) + 4 CH4(g) + HCl(g) → Zn(C2H5)2Cl* + 3.5 H2(g), in eV", "methods_and_checks": ["Plane-wave PAW DFT. rev-vdW-DF2 made the structures and vibrations, from starts that learned potentials proposed, and r²SCAN+rVV10, optB88-vdW and RPBE are single points on those structures. optB88-vdW is close kin to rev-vdW-DF2, so their agreement shows little, and RPBE has no dispersion, so it binds large fragments too weakly. A star marks what is adsorbed. Each fragment is alone in its cell on a clean face, where a film that grows is crowded and rough. Energies are electronic, with no zero-point energy unless they say so. Against 9 binding energies of H, O and small molecules on Ru, Rh and Ir, derived from measurements, the mean absolute error was 0.33 eV (29% of the mean size) in rev-vdW-DF2, 0.49 (43%) in r²SCAN+rVV10, 0.33 (29%) in optB88-vdW and 0.29 (25%) in RPBE. In rev-vdW-DF2, all of them were too strong. RPBE's error is mostly that of NH₃ and two alkanes, which it binds too weakly or not at all. In rev-vdW-DF2, 7 differences between them of over 0.2 eV (0.61 on average) were 25% off, and 100% had the right sign. So rev-vdW-DF2 missed our pass mark (0.2 eV and 25%, with differences under 50% off and 85% right in sign). Trends between faces are barely tested. No measured case had a halogen, a precursor or a large ligand, or was on Mo or a compound. In all 26 whole reactions that were checked against tabulated enthalpies (of metal halides, carbonyls and RuO₄), all four methods put the way from the gaseous precursor to the film too far uphill, by a mean 1.6 to 1.9 eV a molecule (47% to 57% of the mean size). Their spread doesn't show this error, and how it's shared among the steps is unknown."], "members": [{"member": "Ru(0001)", "rev-vdW-DF2": 0.77, "r²SCAN+rVV10": 0.43, "optB88-vdW": 0.78, "RPBE": 3.15}, {"member": "W(110)", "note": "In DFT 5 of its 6 starts didn't stay whole, and the lowest of those became Zn(C2H5)* + C2H5* + Cl*, so this minimum may be a high and short-lived one, whose energy is no guide to how strongly the face binds it.", "rev-vdW-DF2": 1.62, "r²SCAN+rVV10": 1.76, "optB88-vdW": 1.48, "RPBE": 2.96}], "agreement": {"margin": 0.05, "all methods but RPBE": {"on_each_member's_sign": {"agree": 2, "disagree": 0}, "on_each_pair's_order": {"agree": 1, "disagree": 0}}, "all methods": {"on_each_member's_sign": {"agree": 2, "disagree": 0}, "on_each_pair's_order": {"agree": 0, "disagree": 1}}, "r²SCAN+rVV10 against rev-vdW-DF2": {"on_each_member's_sign": {"agree": 2, "disagree": 0}, "on_each_pair's_order": {"agree": 1, "disagree": 0}, "mean_difference": -0.1, "mean_absolute_difference_as_percent_of_the_mean_size": 20.1, "mean_absolute_difference_in_changes_between_members_as_percent_of_their_mean_size": 56.5}, "optB88-vdW against rev-vdW-DF2": {"on_each_member's_sign": {"agree": 2, "disagree": 0}, "on_each_pair's_order": {"agree": 1, "disagree": 0}, "mean_difference": -0.065, "mean_absolute_difference_as_percent_of_the_mean_size": 6.3, "mean_absolute_difference_in_changes_between_members_as_percent_of_their_mean_size": 17.6}, "RPBE against rev-vdW-DF2": {"on_each_member's_sign": {"agree": 2, "disagree": 0}, "on_each_pair's_order": {"agree": 0, "disagree": 1}, "mean_difference": 1.86, "mean_absolute_difference_as_percent_of_the_mean_size": 155.6, "mean_absolute_difference_in_changes_between_members_as_percent_of_their_mean_size": 122.4}}}]}